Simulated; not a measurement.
{"material": "amorphous Be₀.₇La₀.₃O₁.₁₅ on GaN", "family": "amorphous insulators on GaN and silicon carbide", "design": {"channel": "GaN", "host": "Be", "guest": "La", "share": 0.3, "nitrogen": 0}, "what": "one cell of amorphous Be₀.₇La₀.₃O₁.₁₅", "formula": "Be42La18O69", "method": "Quenched from the melt with the learned potential PET-MAD, which also gave the vibrations, and relaxed with its cell in r²SCAN (our DFT code). The gap with vibrations is from one snapshot, so its difference from the gap at rest is noisy. A gap is at Γ. It passes over one filled level for every 20 anions, and up to as many empty ones that are spread over fewer than ten atoms. The optical permittivity is from r²SCAN in VASP.", "check_against_measurements": {"summary": "Barriers for holes were compared with 18 photoemission values from three groups, mostly of simple oxides on GaN. A change of insulator within one group's values was 0.63 eV off, against 1.03 eV for predicting no change, but among the metal oxides alone it was hardly better than predicting no change. Barriers for electrons failed the same check (1.6 eV off, no better than no change), and oxynitrides, the interface's own dipole and the other properties are unchecked.", "properties": {"barrier for holes": {"bar": "missed, with an error in a change of 0.63 eV, where 0.5 was allowed and predicting no change gives 1.03", "least_change_taken_as_resolved": "0.65 eV"}}, "failed": {"barrier for electrons": "an error in a change of 1.63 eV, against a bar of 0.50 and 1.60 for predicting no change"}}, "known_limit": "Against 12 measured cases on GaN and SiC, ten of this method's conduction edges were within about 0.8 eV, as often high as low. MgO's was about 3 eV too low, and that of an oxide of Al and Ti 1.5 eV too high. So a change in the barrier for electrons between insulators was no better than predicting none.", "caveats": ["By our own rule, a cell is partly crystallised if its cations' strongest Bragg peak is over half a perfect crystal's. Glassy ones have 0.15 to 0.4 of it, and some lie between.", "The hybrid's gaps of these glasses can miss those of real films by about 2 eV either way. Silica's is 9.9 eV against a measured 8.9 (Afanas'ev and Stesmans, 2000), and MgO's barriers on GaN are 2.3 eV for holes and 0.1 for electrons, against a measured 1.2 and 2.8 (Supardan and colleagues, 2019)."], "quench_ps": 14.7, "partly_crystallised": false, "density_g_cm3": 4.499, "optical_permittivity_zz": 3.384, "gap_ev": {"r2scan": 4.621, "hse06": 5.771, "dielectric_dependent_pbe0": 6.936, "dielectric_dependent_pbe0_with_vibrations": 6.345}, "cations": {"Be": {"anions_around": 3.619, "median_bond_angstrom": 1.618}, "La": {"anions_around": 7.167, "median_bond_angstrom": 2.498}}, "largest_force_left_ev_angstrom": 0.051, "structure_from_learned_potential": {"lattice_angstrom": [[11.355, 0.0, 0.0], [0.0, 11.355, 0.0], [0.0, 0.0, 11.355]], "sites_fractional": [["O", 0.7999, 0.6175, 0.2872], ["O", 0.1089, 0.1455, 0.6705], ["O", 0.2154, 0.7218, 0.9812], ["Be", 0.9414, 0.0748, 0.9139], ["O", 0.5477, 0.995, 0.6823], ["Be", 0.0495, 0.0957, 0.3071], ["O", 0.2143, 0.2863, 0.0555], ["O", 0.6452, 0.2824, 0.0891], ["Be", 0.7128, 0.7472, 0.5916], ["O", 0.9698, 0.15, 0.4176], ["O", 0.2284, 0.0525, 0.1138], ["O", 0.1752, 0.046, 0.349], ["O", 0.0845, 0.4479, 0.1175], ["O", 0.7306, 0.076, 0.1059], ["La", 0.4134, 0.7436, 0.5505], ["O", 0.8654, 0.1787, 0.8636], ["O", 0.154, 0.8852, 0.7537], ["Be", 0.8606, 0.4138, 0.3651], ["O", 0.601, 0.6839, 0.6228], ["La", 0.9159, 0.8003, 0.3124], ["Be", 0.8003, 0.9409, 0.5819], ["Be", 0.4369, 0.0394, 0.5943], ["O", 0.8515, 0.494, 0.0811], ["La", 0.4356, 0.7445, 0.9456], ["Be", 0.3594, 0.2479, 0.6569], ["Be", 0.2171, 0.7626, 0.7573], ["La", 0.4447, 0.07, 0.8656], ["La", 0.787, 0.095, 0.315], ["Be", 0.6268, 0.9018, 0.748], ["O", 0.0695, 0.646, 0.337], ["O", 0.0336, 0.1375, 0.0015], ["Be", 0.1504, 0.3409, 0.1806], ["Be", 0.247, 0.1624, 0.3736], ["Be", 0.7583, 0.203, 0.0724], ["O", 0.438, 0.5218, 0.5902], ["Be", 0.1636, 0.7598, 0.3589], ["O", 0.3482, 0.7394, 0.7493], ["La", 0.0465, 0.4718, 0.7507], ["La", 0.5063, 0.9898, 0.3378], ["Be", 0.2128, 0.1271, 0.7555], ["O", 0.0839, 0.5374, 0.5428], ["O", 0.912, 0.7324, 0.114], ["O", 0.5248, 0.5663, 0.8942], ["Be", 0.6052, 0.1108, 0.0614], ["O", 0.4825, 0.3546, 0.4547], ["Be", 0.1843, 0.1569, 0.0144], ["La", 0.7603, 0.8734, 0.0265], ["O", 0.9931, 0.3908, 0.3746], ["La", 0.1468, 0.9175, 0.9746], ["Be", 0.0755, 0.6495, 0.4721], ["Be", 0.1456, 0.3917, 0.9941], ["La", 0.1591, 0.971, 0.5536], ["O", 0.4798, 0.3039, 0.6885], ["O", 0.6957, 0.6721, 0.0749], ["La", 0.9001, 0.1627, 0.6229], ["Be", 0.0454, 0.2663, 0.3724], ["Be", 0.1389, 0.2645, 0.5924], ["O", 0.3349, 0.1147, 0.6783], ["Be", 0.4961, 0.2213, 0.4106], ["Be", 0.15, 0.623, 0.909], ["O", 0.9373, 0.9442, 0.9002], ["O", 0.1747, 0.2536, 0.4511], ["O", 0.9632, 0.0428, 0.2123], ["O", 0.2307, 0.1159, 0.886], ["La", 0.1956, 0.6183, 0.1686], ["Be", 0.9873, 0.4405, 0.5026], ["O", 0.7368, 0.0432, 0.5228], ["O", 0.3511, 0.9142, 0.2294], ["O", 0.844, 0.7262, 0.8923], ["La", 0.4064, 0.2844, 0.1554], ["Be", 0.6459, 0.3212, 0.2333], ["Be", 0.5613, 0.4383, 0.3818], ["La", 0.7216, 0.5485, 0.8909], ["O", 0.6295, 0.1418, 0.9231], ["O", 0.9351, 0.9543, 0.5977], ["O", 0.2113, 0.489, 0.9139], ["La", 0.9528, 0.7957, 0.7335], ["Be", 0.3789, 0.7757, 0.2721], ["O", 0.1351, 0.8423, 0.2472], ["O", 0.4814, 0.0764, 0.1051], ["Be", 0.6268, 0.096, 0.6013], ["O", 0.0117, 0.3687, 0.9309], ["Be", 0.9485, 0.2536, 0.9607], ["O", 0.3693, 0.9438, 0.5187], ["O", 0.7814, 0.3557, 0.2714], ["Be", 0.9313, 0.6891, 0.988], ["La", 0.5859, 0.643, 0.2404], ["O", 0.6008, 0.8767, 0.879], ["O", 0.291, 0.7013, 0.3617], ["Be", 0.818, 0.6214, 0.147], ["O", 0.0103, 0.335, 0.5986], ["Be", 0.5031, 0.3954, 0.5842], ["O", 0.3752, 0.1755, 0.3396], ["O", 0.4989, 0.7891, 0.3555], ["Be", 0.6254, 0.3179, 0.7155], ["O", 0.6713, 0.3402, 0.8501], ["O", 0.2526, 0.3346, 0.6497], ["Be", 0.2142, 0.9595, 0.2413], ["La", 0.2662, 0.4485, 0.4499], ["O", 0.8034, 0.7169, 0.4973], ["O", 0.8805, 0.2581, 0.0908], ["O", 0.5172, 0.1267, 0.5149], ["O", 0.3584, 0.9275, 0.9807], ["O", 0.6933, 0.1939, 0.6908], ["O", 0.6004, 0.2074, 0.3096], ["O", 0.8483, 0.5257, 0.7196], ["O", 0.7387, 0.8582, 0.6725], ["Be", 0.9836, 0.4793, 0.0281], ["Be", 0.5808, 0.5589, 0.5728], ["O", 0.6226, 0.5499, 0.4343], ["Be", 0.7787, 0.4788, 0.6149], ["Be", 0.7243, 0.2015, 0.833], ["O", 0.0199, 0.5956, 0.9588], ["Be", 0.7696, 0.5988, 0.4255], ["O", 0.4523, 0.2965, 0.9476], ["O", 0.4013, 0.6912, 0.1564], ["O", 0.8372, 0.478, 0.4884], ["Be", 0.3617, 0.9928, 0.1063], ["O", 0.1248, 0.6625, 0.7717], ["O", 0.7397, 0.9003, 0.2684], ["La", 0.3884, 0.4516, 0.8171], ["O", 0.5517, 0.4278, 0.2474], ["Be", 0.5894, 0.2854, 0.9516], ["Be", 0.8418, 0.3777, 0.151], ["O", 0.1103, 0.7802, 0.4976], ["O", 0.2591, 0.4086, 0.2536], ["Be", 0.9931, 0.1592, 0.1389], ["O", 0.6453, 0.4359, 0.6313], ["O", 0.077, 0.2289, 0.2355]]}, "structure_after_r2scan": {"lattice_angstrom": [[11.31, -0.038, -0.015], [-0.038, 11.576, 0.109], [-0.015, 0.109, 11.229]], "sites_fractional": [["O", 0.8002, 0.6158, 0.2884], ["O", 0.1083, 0.1414, 0.6685], ["O", 0.2095, 0.7238, 0.9757], ["Be", 0.9396, 0.0776, 0.9183], ["O", 0.5491, 0.001, 0.6873], ["Be", 0.0481, 0.0994, 0.3104], ["O", 0.2167, 0.2867, 0.0541], ["O", 0.6575, 0.2951, 0.0881], ["Be", 0.7087, 0.7454, 0.5904], ["O", 0.967, 0.1556, 0.4176], ["O", 0.2288, 0.0528, 0.1138], ["O", 0.1731, 0.0473, 0.352], ["O", 0.0883, 0.4464, 0.1172], ["O", 0.7308, 0.0767, 0.1048], ["La", 0.4079, 0.7404, 0.5494], ["O", 0.8651, 0.1808, 0.8649], ["O", 0.1449, 0.8807, 0.7551], ["Be", 0.8637, 0.4155, 0.363], ["O", 0.5966, 0.6814, 0.6218], ["La", 0.9133, 0.7973, 0.3148], ["Be", 0.7967, 0.9435, 0.5816], ["Be", 0.4374, 0.0399, 0.5963], ["O", 0.8512, 0.4917, 0.0818], ["La", 0.4338, 0.746, 0.9415], ["Be", 0.3612, 0.2467, 0.6574], ["Be", 0.2114, 0.7627, 0.7616], ["La", 0.4439, 0.0716, 0.867], ["La", 0.7868, 0.0949, 0.313], ["Be", 0.6261, 0.9043, 0.7483], ["O", 0.0705, 0.6475, 0.3349], ["O", 0.0347, 0.1407, 0.0022], ["Be", 0.1548, 0.3408, 0.1805], ["Be", 0.2439, 0.1635, 0.3735], ["Be", 0.7576, 0.2031, 0.069], ["O", 0.4364, 0.5179, 0.5892], ["Be", 0.1613, 0.7614, 0.3564], ["O", 0.3438, 0.7456, 0.7474], ["La", 0.0482, 0.4696, 0.7506], ["La", 0.5035, 0.9907, 0.3407], ["Be", 0.2137, 0.1292, 0.7538], ["O", 0.087, 0.5344, 0.5411], ["O", 0.9157, 0.7283, 0.113], ["O", 0.523, 0.5681, 0.8954], ["Be", 0.6063, 0.0966, 0.0571], ["O", 0.4851, 0.3529, 0.4542], ["Be", 0.1854, 0.1583, 0.0145], ["La", 0.7656, 0.871, 0.0238], ["O", 0.9967, 0.3925, 0.3734], ["La", 0.1422, 0.9189, 0.9775], ["Be", 0.0784, 0.6469, 0.4714], ["Be", 0.1477, 0.3929, 0.9944], ["La", 0.1601, 0.9684, 0.5568], ["O", 0.4811, 0.3034, 0.6893], ["O", 0.6975, 0.67, 0.0748], ["La", 0.9001, 0.1615, 0.6237], ["Be", 0.0458, 0.2688, 0.3726], ["Be", 0.1381, 0.2617, 0.5939], ["O", 0.3357, 0.1147, 0.6768], ["Be", 0.4963, 0.2213, 0.4107], ["Be", 0.1476, 0.6224, 0.9057], ["O", 0.9333, 0.9493, 0.9075], ["O", 0.1748, 0.253, 0.4523], ["O", 0.9635, 0.048, 0.2144], ["O", 0.2312, 0.1172, 0.8856], ["La", 0.1922, 0.6186, 0.1663], ["Be", 0.9897, 0.4388, 0.5023], ["O", 0.7344, 0.0466, 0.5243], ["O", 0.3488, 0.9155, 0.2318], ["O", 0.8481, 0.7268, 0.888], ["La", 0.4119, 0.2836, 0.1578], ["Be", 0.6486, 0.3235, 0.2334], ["Be", 0.5635, 0.4383, 0.3812], ["La", 0.7213, 0.5472, 0.8929], ["O", 0.63, 0.1464, 0.9255], ["O", 0.9324, 0.9525, 0.5917], ["O", 0.2131, 0.4918, 0.9131], ["La", 0.9498, 0.7851, 0.7192], ["Be", 0.3783, 0.7787, 0.2716], ["O", 0.1317, 0.8473, 0.2472], ["O", 0.4822, 0.072, 0.1037], ["Be", 0.6269, 0.1, 0.6029], ["O", 0.0127, 0.3684, 0.9319], ["Be", 0.9501, 0.2537, 0.9613], ["O", 0.3727, 0.942, 0.523], ["O", 0.7827, 0.3542, 0.2749], ["Be", 0.9337, 0.6864, 0.9857], ["La", 0.5837, 0.6437, 0.24], ["O", 0.6033, 0.8772, 0.8815], ["O", 0.2891, 0.7044, 0.3609], ["Be", 0.819, 0.6189, 0.1475], ["O", 0.0108, 0.3331, 0.6], ["Be", 0.5039, 0.3949, 0.584], ["O", 0.3732, 0.1756, 0.3411], ["O", 0.4996, 0.7911, 0.3547], ["Be", 0.6266, 0.3191, 0.7152], ["O", 0.6737, 0.341, 0.8494], ["O", 0.2523, 0.3291, 0.6539], ["Be", 0.2115, 0.9628, 0.2427], ["La", 0.2677, 0.4426, 0.4503], ["O", 0.8043, 0.7101, 0.5024], ["O", 0.8815, 0.2564, 0.0926], ["O", 0.5167, 0.1276, 0.5154], ["O", 0.3572, 0.9264, 0.9807], ["O", 0.6939, 0.1979, 0.6897], ["O", 0.5975, 0.2093, 0.3055], ["O", 0.8497, 0.5258, 0.7207], ["O", 0.7322, 0.8569, 0.6675], ["Be", 0.9835, 0.4768, 0.0297], ["Be", 0.5781, 0.5588, 0.5727], ["O", 0.6218, 0.5491, 0.4345], ["Be", 0.7801, 0.4784, 0.6153], ["Be", 0.7258, 0.2051, 0.8327], ["O", 0.019, 0.5917, 0.9581], ["Be", 0.7706, 0.5953, 0.4269], ["O", 0.4563, 0.2979, 0.9503], ["O", 0.3996, 0.6972, 0.1545], ["O", 0.8394, 0.4765, 0.4883], ["Be", 0.3603, 0.9912, 0.1062], ["O", 0.1221, 0.6597, 0.7665], ["O", 0.743, 0.8995, 0.2683], ["La", 0.3912, 0.447, 0.8196], ["O", 0.5551, 0.4299, 0.2458], ["Be", 0.594, 0.2867, 0.9547], ["Be", 0.8316, 0.3734, 0.1468], ["O", 0.106, 0.7777, 0.4983], ["O", 0.264, 0.408, 0.253], ["Be", 0.9941, 0.1633, 0.14], ["O", 0.6452, 0.4376, 0.6321], ["O", 0.0806, 0.2306, 0.2367]]}, "run_times": ["r²SCAN and HSE06 on the channel's crystal in our DFT code (4 atoms): 11 s on 16 vCPUs (Intel Xeon).", "melt, quench and vibrations of the glass with PET-MAD, 6 runs (129 atoms): 2,774 to 3,009 s each on 4 vCPUs (AMD EPYC).", "r²SCAN relaxation of the glass in our DFT code, 6 runs (129 atoms): 213 to 464 s each on 16 vCPUs (AMD EPYC, Intel Xeon).", "levels of the glass in our DFT code, once with HSE06 and twice with dielectric-dependent PBE0, 6 runs (129 atoms): 229 to 921 s each on 16 vCPUs (AMD EPYC, Intel Xeon).", "melt and quench of the insulator on the channel with PET-MAD, 10 runs (306 atoms): 874 to 2,313 s each on 16 vCPUs (AMD EPYC, Intel Xeon).", "r²SCAN relaxation of the stack in our DFT code, 10 runs (396 atoms): 317 to 1,537 s each on 16 vCPUs (AMD EPYC, Intel Xeon)."]}